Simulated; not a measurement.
{"formula": "Sr4CaAg2", "space_group": "P2_1/m", "property": "plasma frequency and Fermi velocity", "method": {"name": "r²SCAN", "program": "The DFT code and BoltzTraP2 26.3.1", "known_error": "In our tests on 28 metals, its plasma frequencies missed the measured ones by 13% in the median and were mostly too high, most of all in the magnets Fe and FeSn, at 1.7 and 2.6 times the measured."}, "notes": ["BoltzTraP2 interpolated the bands from 2149 irreducible k-points. The sums over the Fermi surface are at 300 K, without spin–orbit coupling. The plasma frequency is Drude's, unscreened. All electrons are taken to have one mean free path λ, which isn't calculated. Correlations that make electrons heavier are left out."], "caution": "The crystal's structure or ground state is in some doubt; see the notes after the results.", "values": {"plasma_frequency_eV": 2.4, "rms_fermi_velocity_1e5_m_per_s": 3.12, "resistivity_times_mean_free_path_1e-16_ohm_m2": 29.1, "lowest_plasma_frequency_eV": 2.33, "highest_plasma_frequency_eV": 2.45, "resistivity_times_mean_free_path_along_best_axis_1e-16_ohm_m2": 27.8, "resistivity_times_mean_free_path_along_worst_axis_1e-16_ohm_m2": 30.0}, "structure": {"cell": {"a": 8.714, "b": 7.31, "c": 10.09, "beta": 120.65}, "sites": [["Sr", "2e", 0.1358, 0.25, 0.5201], ["Sr", "2e", 0.6521, 0.25, 0.6507], ["Sr", "4f", 0.1643, 0.4996, 0.9218], ["Ca", "2e", 0.5735, 0.25, 0.2389], ["Ag", "2e", 0.2159, 0.25, 0.2289], ["Ag", "2e", 0.4673, 0.25, 0.8792]], "relaxed_in": "r²SCAN", "starting_structure": "a calculated one from the Alexandria database"}, "ground_state": {"method": "r²SCAN", "program": "dft", "energy_above_hull_meV_per_atom": 66, "magnetic_order": "none"}, "notes_on_the_results": {"notes": ["The plasma frequency is 2.45 eV at 9° from the normal to the bc plane, 2.43 along b and 2.33 at 9° from c, with a root mean square of 2.40. On their own k-mesh, these sums have 0.90 states per eV and atom at the Fermi level.", "The resistivity times λ is 27.8 × 10⁻¹⁶ Ω m² along b, 29.5 at 16° from the normal to the bc plane and 30.0 at 16° from c, with a harmonic mean of 29.1.", "The remaining notes are on the crystal's structure and ground state.", "The crystal's relaxation moved far from the starting structure."]}, "run_times": {"this_property": ["r²SCAN single point with band energies, 11 runs (14 atoms, 90 k-points): from 12 s (bands at 48 k-points) to 2.4 min (bands at 320 k-points) on 16 vCPUs, summing to 13 min.", "BoltzTraP2, band interpolation and Boltzmann transport, 5 runs (14 atoms): from 2 s (9 bands, 48 irreducible k-points) to 23 s (10 bands, 2,149 irreducible k-points) on 4 vCPUs (Intel Xeon), summing to 34 s.", "Together these used 3.6 vCPU-hours."]}}